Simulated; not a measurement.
{"formula": "Sc6PdGe2", "space_group": "P-62m", "property": "electric field gradients and quadrupole couplings", "method": {"name": "r²SCAN", "program": "our DFT code", "known_error": "In our tests on 74 crystals, none a known magnet or with a U, 83 quadrupole couplings lay typically 10% from the measured ones, but small ones can be far off, and in four salts with nearly degenerate d orbitals Fe's Mössbauer splittings were mostly 1.6 to 3 times too large."}, "notes": ["The gradients are for atoms at rest. Vzz is the tensor's principal value of largest size. A coupling is the size of eQVzz/h, for the isotope's tabulated quadrupole moment Q (Stone, IAEA, INDC(NDS)-0833, 2021). A site's number counts its element's sites in the structure's order.", "The gradient at Pd is what is left of large parts that cancel. In our repeats of gradients over 0.3 × 10²¹ V/m² that passed our other checks, our DFT code's and VASP's sizes differed by over a quarter at 3 of 36 sites of Pd and 12 of 55 of Pt.", "The gradients are those of the magnetic state, whose order, uneven filling of the orbitals or slight distortion can give a site a gradient or an asymmetry that the structure's symmetry forbids. Where it makes a site's atoms differ, the largest is given. An NQR line leaves out the hyperfine field of that order, which would split it.", "The remaining notes are on the crystal's structure and ground state.", "r²SCAN can give a metal moments that are too large, or that the real one lacks, and can choose the wrong order."], "caution": "Some of these results are doubtful; see the notes after them.", "structure": {"cell": {"a": 7.45, "c": 3.892}, "sites": [["Sc", "3f", 0.4075, 0, 0], ["Sc", "3g", 0.7426, 0, 0.5], ["Pd", "1a", 0, 0, 0], ["Ge", "2d", "1/3", "2/3", 0.5]], "relaxed_in": "r²SCAN", "starting_structure": "a calculated one from the Open Quantum Materials Database"}, "values": {"sites": {"Sc1": {"Vzz_1e21_V_per_m2": 0.42, "asymmetry": 0.82, "Vzz_axis": "at right angles to c", "isotope": "45Sc", "quadrupole_coupling_size_MHz": 2.22, "highest_NQR_line_MHz": 0.441}, "Sc2": {"Vzz_1e21_V_per_m2": 0.72, "asymmetry": 0.97, "isotope": "45Sc", "quadrupole_coupling_size_MHz": 3.84, "highest_NQR_line_MHz": 0.738}, "Pd": {"Vzz_1e21_V_per_m2": 12.5, "asymmetry": 0.0, "isotope": "105Pd", "quadrupole_coupling_size_MHz": 199, "highest_NQR_line_MHz": 59.6}, "Ge": {"Vzz_1e21_V_per_m2": 3.53, "asymmetry": 0.0, "isotope": "73Ge", "quadrupole_coupling_size_MHz": 16.7, "highest_NQR_line_MHz": 2.79}}}, "ground_state": {"method": "r²SCAN", "program": "our DFT code", "energy_above_hull_meV_per_atom": 62, "magnetic_order": "ferromagnetic"}, "notes_on_the_results": {"notes": ["At Pd and Ge, a coarser mesh of k-points may change the gradient by up to a quarter, or by 0.04 × 10²¹ V/m² where it is small.", "Where the asymmetry is near 1, Vzz's sign and axis say little."]}, "run_times": {"this_property": ["Our DFT code, r²SCAN single point with electric field gradients, 2 runs (9 atoms, spin-polarised): 47 s (1,296 k-points) and 66 s (2,541 k-points) on 16 vCPUs (AMD EPYC)."]}}